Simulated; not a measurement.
{"formula": "Pt3Al2", "space_group": "I4/mmm", "property": "plasma frequency and Fermi velocity", "method": {"name": "r²SCAN", "program": "The DFT code and BoltzTraP2 26.3.1", "known_error": "In our tests on 28 metals, its plasma frequencies missed the measured ones by 13% in the median and were mostly too high, most of all in the magnets Fe and FeSn, at 1.7 and 2.6 times the measured."}, "notes": ["BoltzTraP2 interpolated the bands from 641 irreducible k-points. The sums over the Fermi surface are at 300 K, without spin–orbit coupling. The plasma frequency is Drude's, unscreened. All electrons are taken to have one mean free path λ, which isn't calculated. Correlations that make electrons heavier are left out."], "caution": "The crystal's structure or ground state is in some doubt; see the notes after the results.", "values": {"plasma_frequency_eV": 6.74, "rms_fermi_velocity_1e5_m_per_s": 9.02, "resistivity_times_mean_free_path_1e-16_ohm_m2": 9.97, "lowest_plasma_frequency_eV": 5.47, "highest_plasma_frequency_eV": 7.3, "resistivity_times_mean_free_path_along_best_axis_1e-16_ohm_m2": 8.44, "resistivity_times_mean_free_path_along_worst_axis_1e-16_ohm_m2": 15.6}, "structure": {"cell": {"a": 3.062, "c": 15.572}, "sites": [["Pt", "2a", 0, 0, 0], ["Pt", "4e", 0, 0, 0.1857], ["Al", "4e", 0, 0, 0.3986]], "relaxed_in": "r²SCAN", "starting_structure": "a calculated one from the Alexandria database"}, "ground_state": {"method": "r²SCAN", "program": "dft", "energy_above_hull_meV_per_atom": 76, "magnetic_order": "none"}, "notes_on_the_results": {"notes": ["The plasma frequency is 7.30 eV in the ab plane and 5.47 along c, with a root mean square of 6.74. On their own k-mesh, these sums have 0.31 states per eV and atom at the Fermi level.", "The resistivity times λ is 8.44 × 10⁻¹⁶ Ω m² in the ab plane and 15.6 along c, with a harmonic mean of 9.97.", "The remaining notes are on the crystal's structure and ground state.", "Started from a learned potential's guess instead, DFT relaxes the crystal into another form, with space group I4/mmm and 14.53 Å³ per atom, which is 14 meV per atom lower.", "Another structure of this formula, one built by analogy with a form of Pt₃In₂, in space group P6_3/mmc, lies 13 meV per atom below the crystal."]}, "run_times": {"this_property": ["r²SCAN single point with band energies, 4 runs (5 atoms, 675 k-points): from 9 s (bands at 108 k-points) to 16 s (bands at 320 k-points) on 4 vCPUs (AMD EPYC), summing to 49 s.", "r²SCAN single point with band energies (5 atoms, 675 k-points, bands at 641 k-points): 7 s on 16 vCPUs (AMD EPYC).", "BoltzTraP2, band interpolation and Boltzmann transport, 3 runs (5 atoms, 4 bands): from 8 s (108 irreducible k-points) to 10 s (641 irreducible k-points) on 4 vCPUs (Intel Xeon), summing to 26 s.", "Together these used 6.9 vCPU-minutes."]}}